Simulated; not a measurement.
{"formula": "Ba8GeN2", "space_group": "C2/m", "property": "magnetic ground state among collinear orders", "method": {"name": "r²SCAN+rVV10", "program": "dft", "known_error": "On metals with no moment on V to Ni or in an f shell in our tests, it told rightly whether a magnet has a net moment or is an antiferromagnet in 4 of 7, gave moments to 7 of 18 that have no magnetic order, and made weak magnets' moments several times too large. Its competing phases and elements may have used any of our builds. Put on one zero, their energies agreed within 0.13 meV per atom in nine of ten, but about one magnetic run in fifty ended in another state."}, "notes": ["The moments are spins alone, and a site's is that within a sphere whose radius is about 0.4 of its atom's shortest bond.", "r²SCAN+rVV10 can give a metal moments that are too large, or that the real one lacks, and can choose the wrong order."], "caution": "Some of these results are doubtful; see the notes after them.", "structure": {"cell": {"a": 16.901, "b": 9.545, "c": 7.178, "beta": 94.68}, "sites": [["Ba", "4i", 0.1692, 0, 0.2724], ["Ba", "4i", 0.311, 0, 0.7486], ["Ba", "8j", 0.0999, 0.2076, 0.7426], ["Ge", "2a", 0, 0, 0], ["N", "4i", 0.1736, 0, 0.6243]], "relaxed_in": "r²SCAN+rVV10", "starting_structure": "a calculated one from the Alexandria database"}, "values": {"magnetic_order": "ferromagnetic", "kind_of_order_is_decided_in_this_method": false, "net_moment_μB_per_formula_unit": 0.35, "magnetisation_T": 0.007, "site_moments_μB": {"Ge": 0.09}, "spin_polarisation_at_fermi_level_percent": -50, "list_of_orders": [{"order": "parallel spins", "energy_meV_per_magnetic_atom": 0}, {"order": "no moments", "energy_meV_per_magnetic_atom": 166}]}, "ground_state": {"method": "r²SCAN+rVV10", "program": "dft", "energy_above_hull_meV_per_atom": 106}, "notes_on_the_results": {"notes": ["By their coarse meshes of k-points, the list's energies can be several meV off.", "The polarisation is averaged over about 0.1 eV, and is negative since it favours the minority spin.", "The magnetic order is undecided, since no order with opposed spins was tried. The values are for parallel spins.", "This is the lowest state found from two collinear starts. The list's distances and energies, per Ge, are from rougher runs with fewer k-points, on the structure relaxed from parallel spins. Most of the moment lies outside the spheres of the atoms that count as magnetic, so these energies aren't couplings between those atoms' spins."]}}